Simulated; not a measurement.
{"formula": "CaYAu4Zn2", "space_group": "P4/mmm", "property": "Bader charges", "method": {"name": "r²SCAN, with Bader's analysis of the density", "program": "our DFT code", "known_error": "In our tests on over 100 crystals, our DFT code's and VASP's mean charges of an element differed by 0.01 e in the median, and by about 0.3 e at most, in perchlorates, where our DFT code's match a calculation with all the electrons."}, "notes": ["Sites are numbered by element in the order of the structure's list, and are given only where an element's atoms differ by 0.05 e or more.", "A Bader charge is not an oxidation state: in a salt it's usually smaller, and in an alloy it also counts how the atoms share the space.", "Our own script averages the atoms' charges, and gives any maximum of the density on a bond between two like atoms of a non-metal or metalloid to those atoms.", "Electrons between the atoms, as in an electride, count as an atom's unless the density has a maximum there.", "The values leave out spin–orbit coupling."], "structure": {"cell": {"a": 4.795, "c": 6.791}, "sites": [["Ca", "1a", 0, 0, 0], ["Y", "1d", 0.5, 0.5, 0.5], ["Au", "4i", 0, 0.5, 0.2512], ["Zn", "1b", 0, 0, 0.5], ["Zn", "1c", 0.5, 0.5, 0]], "relaxed_in": "r²SCAN", "starting_structure": "a calculated one from the Open Quantum Materials Database"}, "values": {"mean_charges_e": {"Ca": 1.4, "Y": 1.81, "Au": -0.96, "Zn": 0.32}, "charges_of_unlike_sites_e": {"Zn1": 0.35, "Zn2": 0.29}, "mean_basin_volumes_Å3": {"Ca": 12.0, "Y": 13.8, "Au": 25.0, "Zn": 15.2}}, "ground_state": {"method": "r²SCAN", "program": "our DFT code", "energy_above_hull_meV_per_atom": 106, "magnetic_order": "none"}, "run_times": {"this_property": ["Our DFT code, r²SCAN single point with Bader charges (8 atoms, 576 k-points): 25 s on 4 vCPUs (AMD EPYC)."]}}